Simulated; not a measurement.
{"material": "amorphous Si₃₄Sn₇Te₅₉", "family": "selector and phase-change alloys", "design": {"base": "Te", "second": "Si", "second_percent": 34, "third": "Sn", "third_percent": 7, "fourth": null, "fourth_percent": 0}, "nominal_atomic_percent": {"Si": 34.0, "Sn": 7.0, "Te": 59.0}, "method": "One cell of this glass, which learned potentials quenched from the melt and DFT then relaxed. One cell's values scatter about the glass's. The melts were cooled under a load, which was chosen to bring six trial glasses near their measured densities. So fast a quench leaves more disorder than a real glass has, and the composition may really crystallise or unmix. VASP then calculated the cells in r²SCAN+rVV10 at one k-point, without spin. A cell counts as relaxed if no force is over 0.15 eV/Å. A learned potential proposes how the ions follow a strain or a field, and directions in which it slides are pinned. That can leave one cell's modulus a fifth too high. The moduli are Voigt's averages, an upper bound. Neighbours are counted within 0.4 Å of the sum of their covalent radii but not across four-membered rings, and their means are over the atoms. The mean bond length averages each kind of bond's median. The formation energy is from the elements' crystals and molecules, whose runs had their own cutoff and k-meshes, with no correction. The electrons' responses are plain r²SCAN's. The spectrum is of independent electrons on a finer mesh, with the empty bands raised by HSE06's shift. Tauc's line is fitted where α is 100,000 to 400,000 per cm. The index is at 1550 nm, from that spectrum alone. The index leaves out the defects' absorption, below the Tauc gap or under 0.25 eV in r²SCAN. A nearly gapless cell's index can be a fifth from the others'.", "check_against_measurements": {"summary": "Against measurements on chalcogenide films and glasses, this method's mean error, and its root-mean-square error in a change, were: density 3% low and 4% (32 cases, and 1 with no value); Young's modulus 14% low and 20% (32 cases); index 7% high and 11% (18 cases); dielectric constant κ 4% high and 24% (8 cases, and 2 with no value); Tauc gap 22% low and 29% (27 cases). Over amorphous materials of all sorts, they were 1% high and 2% for 50 bond lengths, and 1% high and 13% for 53 coordination numbers. Between like materials the Tauc gap did no better than predicting no change. There were too few cases to judge dielectric constant κ. No formation energy or thermal conductivity was compared.", "properties": {"density": {"bar": "met", "least_change_taken_as_resolved": "10%"}, "Young's modulus": {"bar": "missed, with an error in a change of 20%, against a bar of 13% and 44% for predicting no change", "least_change_taken_as_resolved": "22%"}, "refractive index": {"bar": "missed, with an error in a change of 11%, against a bar of 3.5% and 22% for predicting no change", "least_change_taken_as_resolved": "13%"}, "mean bond length": {"bar": "missed, with an error in a change of 2.7% among films, against a bar of 2% and 22% for predicting no change", "least_change_taken_as_resolved": "4%"}, "mean coordination number": {"bar": "missed, with an error in a change of 13% (15% among films), against a bar of 10% and 69% for predicting no change", "least_change_taken_as_resolved": "17%"}}, "failed": {"Tauc gap, between like materials": "an error in a change of 29%, against a bar of 9% and 24% for predicting no change"}}, "atoms_in_the_cell": {"Si": 34, "Sn": 7, "Te": 59}, "density_g_per_cm3": 4.543, "youngs_modulus_gpa": 21.218, "mean_coordination": 2.78, "mean_bond_length_angstrom": 2.582, "formation_energy_ev_per_atom": 0.005, "static_dielectric_constant": 13.787, "refractive_index": 3.229, "tauc_gap_ev": 0.998, "bulk_modulus_gpa": 16.207, "shear_modulus_gpa": 8.277, "electronic_dielectric_constant": 9.437, "hse06_gap_between_levels_at_gamma_ev": 0.918, "failures": [], "structure_from_the_learned_potential": {"cubic_cell_side_angstrom": 15.026, "positions_angstrom": {"Si": [[8.596, 12.536, 9.425], [9.638, 2.322, 13.471], [9.154, 9.886, 12.239], [4.004, 4.185, 7.762], [6.553, 5.204, 4.921], [14.075, 9.813, 7.608], [10.867, 7.676, 14.937], [3.366, 5.24, 9.758], [14.884, 5.92, 8.126], [3.858, 7.549, 12.593], [8.247, 4.385, 3.507], [3.132, 14.913, 2.488], [9.166, 7.659, 1.636], [9.606, 7.382, 3.935], [10.387, 1.194, 2.464], [10.113, 13.723, 10.896], [5.059, 13.795, 8.305], [3.181, 1.699, 14.302], [3.281, 5.658, 6.11], [10.65, 12.743, 3.684], [8.43, 13.115, 7.058], [14.994, 7.796, 0.595], [9.854, 14.004, 1.874], [9.229, 5.945, 12.161], [9.31, 10.827, 4.045], [1.015, 1.496, 0.189], [13.239, 13.028, 9.167], [2.017, 6.139, 12.944], [3.38, 1.891, 11.981], [3.855, 0.583, 9.201], [1.959, 4.976, 14.968], [2.993, 10.163, 0.26], [9.321, 13.603, 13.144], [10.986, 0.788, 10.174]], "Sn": [[6.592, 7.493, 7.94], [12.508, 7.074, 10.703], [14.416, 14.268, 2.68], [6.388, 1.121, 1.901], [1.27, 12.682, 6.296], [13.309, 4.182, 2.064], [11.051, 4.338, 8.025]], "Te": [[9.747, 6.44, 9.744], [10.512, 5.097, 4.382], [1.97, 12.71, 3.004], [0.796, 9.845, 5.873], [8.486, 1.909, 4.056], [6.575, 4.417, 7.423], [14.757, 9.881, 10.043], [0.656, 12.415, 9.391], [8.312, 10.058, 1.784], [12.905, 11.852, 3.126], [4.808, 0.321, 4.188], [6.843, 0.06, 7.094], [11.394, 5.64, 13.425], [7.722, 11.636, 13.355], [4.369, 11.26, 2.047], [1.876, 3.934, 11.383], [3.914, 11.896, 7.156], [1.328, 6.195, 2.045], [12.951, 7.501, 7.518], [7.857, 0.552, 13.643], [13.551, 4.341, 9.707], [12.725, 7.443, 1.641], [14.673, 14.539, 14.777], [14.819, 3.589, 14.445], [13.108, 0.479, 8.785], [2.777, 2.027, 7.401], [6.226, 12.829, 10.341], [1.64, 7.124, 9.473], [12.603, 1.414, 3.647], [11.016, 9.149, 4.917], [4.13, 14.554, 0.127], [2.542, 11.282, 13.036], [7.848, 7.853, 13.088], [9.256, 10.063, 9.696], [10.617, 3.073, 0.76], [7.185, 7.668, 4.907], [7.589, 5.654, 1.35], [5.368, 6.194, 11.01], [0.596, 10.124, 1.194], [14.964, 7.517, 13.082], [4.407, 8.038, 0.002], [10.359, 14.228, 5.793], [7.452, 13.483, 2.007], [4.2, 3.838, 0.166], [7.882, 3.907, 12.572], [4.004, 9.691, 11.315], [1.543, 1.871, 2.63], [11.453, 9.614, 13.357], [4.284, 4.722, 3.974], [11.822, 1.876, 12.305], [7.416, 11.192, 5.728], [9.386, 2.176, 8.906], [12.246, 12.464, 11.394], [2.133, 15.001, 10.982], [0.774, 5.241, 5.834], [4.067, 7.981, 6.589], [12.377, 11.659, 7.227], [11.184, 13.415, 14.833], [5.466, 2.017, 10.563]]}}, "structure_relaxed_by_dft": {"cubic_cell_side_angstrom": 15.044, "positions_angstrom": {"Si": [[8.733, 12.599, 9.494], [9.697, 2.366, 13.531], [9.226, 9.952, 12.356], [3.994, 4.103, 7.759], [6.446, 5.228, 4.906], [14.112, 9.829, 7.828], [10.911, 7.714, 0.034], [3.305, 5.218, 9.695], [14.844, 5.955, 8.178], [3.76, 7.538, 12.443], [8.208, 4.436, 3.571], [3.024, 14.704, 2.465], [9.185, 7.701, 1.719], [9.467, 7.462, 4.044], [10.437, 1.346, 2.623], [10.26, 13.721, 11.001], [5.089, 13.757, 8.301], [3.391, 1.632, 14.293], [3.188, 5.54, 6.112], [10.773, 12.765, 3.731], [8.536, 13.213, 7.133], [15.03, 7.81, 0.554], [10.03, 14.138, 1.978], [9.264, 5.994, 12.111], [9.332, 10.92, 4.11], [1.169, 1.322, 14.972], [13.486, 13.05, 9.303], [1.995, 6.073, 12.903], [3.479, 1.885, 11.999], [3.889, 0.52, 9.215], [1.959, 4.889, 14.929], [3.104, 10.242, 0.072], [9.441, 13.652, 13.24], [11.05, 0.775, 10.274]], "Sn": [[6.479, 7.541, 7.828], [12.417, 7.472, 10.512], [14.196, 14.251, 2.208], [6.258, 1.071, 1.883], [1.096, 12.852, 6.394], [13.317, 4.049, 1.996], [11.092, 4.318, 8.166]], "Te": [[9.466, 6.345, 9.62], [10.346, 5.199, 4.643], [1.526, 12.817, 3.091], [0.745, 9.936, 6.019], [8.358, 1.953, 4.045], [6.551, 4.5, 7.404], [14.56, 9.535, 10.291], [0.871, 12.53, 9.351], [8.31, 10.091, 1.89], [12.986, 11.746, 3.293], [4.785, 15.026, 4.139], [6.862, 0.076, 7.113], [11.35, 5.716, 13.534], [7.797, 11.722, 13.488], [4.675, 11.378, 1.536], [1.872, 3.897, 11.364], [3.864, 11.986, 7.066], [1.341, 6.153, 1.949], [12.913, 7.518, 7.468], [7.937, 0.575, 13.721], [13.54, 4.531, 9.879], [12.781, 7.571, 1.743], [0.113, 14.287, 14.255], [14.91, 3.44, 14.343], [13.166, 0.481, 8.922], [2.95, 1.891, 7.267], [6.32, 12.799, 10.326], [1.62, 7.19, 9.473], [12.529, 1.841, 3.91], [10.939, 9.183, 5.038], [4.225, 14.398, 0.131], [2.366, 11.245, 12.878], [7.879, 7.898, 13.075], [9.378, 10.113, 9.809], [10.581, 3.159, 0.825], [6.955, 7.739, 4.787], [7.599, 5.721, 1.382], [5.316, 6.176, 10.93], [0.735, 10.1, 1.163], [14.891, 7.349, 13.104], [4.346, 8.011, 14.848], [10.463, 14.279, 5.828], [7.63, 13.579, 2.046], [4.227, 3.811, 0.216], [7.937, 3.927, 12.588], [3.813, 9.667, 11.14], [1.487, 1.721, 2.41], [11.459, 9.727, 13.605], [4.204, 4.559, 3.988], [11.886, 1.975, 12.354], [7.482, 11.3, 5.836], [9.398, 2.122, 9.026], [12.392, 12.484, 11.519], [2.123, 0.029, 10.978], [0.671, 5.119, 5.916], [3.891, 7.903, 6.516], [12.463, 11.731, 7.386], [11.362, 13.678, 14.901], [5.53, 1.966, 10.542]]}}, "run_times": ["melt and quench on a learned NEP in LAMMPS, and an anneal on PET-MAD-S 1.6, 6 runs (100 atoms): 632 to 651 s each on 4 vCPUs (Intel Xeon).", "r²SCAN+rVV10 relaxation in VASP, 6 runs (100 atoms): 840 to 2,911 s each on 16 vCPUs (AMD EPYC).", "r²SCAN response to a field in VASP, 4 runs (100 atoms): 2,096 to 3,834 s each on 16 vCPUs (AMD EPYC, Intel Xeon).", "r²SCAN+rVV10 force constants in VASP, 4 runs (100 atoms): 720 to 1,224 s each on 16 vCPUs (AMD EPYC, Intel Xeon).", "r²SCAN+rVV10 elastic constants in VASP, 6 runs (100 atoms): 1,089 to 2,353 s each on 16 vCPUs (AMD EPYC).", "HSE06 levels in VASP, 4 runs (100 atoms): 158 to 1,251 s each on 16 vCPUs (AMD EPYC).", "r²SCAN optical spectrum in VASP, 4 runs (100 atoms): 663 to 1,163 s each on 16 vCPUs (AMD EPYC)."]}